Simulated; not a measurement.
{"formula": "MgCdTe2", "space_group": "Cm", "property": "Raman spectrum", "method": {"name": "harmonic modes at Γ, from force constants by displacements in r²SCAN+rVV10, and Born charges and Raman tensors by perturbation theory in r²SCAN, with Placzek's formula for a powder's areas at 532 nm and 300 K, off resonance", "program": "The DFT code, with our own scripts for the modes, their symmetries and their areas", "known_error": "In our tests on 40 insulators, half of 110 measured Raman lines were met within 1.4%, and nine in ten within 7%; the line of largest area was the one that is measured strongest in 8 of 10 crystals (whose spectra we took from memory), and no efficiency was set against a measured one."}, "notes": ["Strongest means of largest area. Widths aren't calculated, and a narrow line may stand taller.", "Only a few kinds of bond are examined in naming a mode's motion, so it may also stretch others.", "Stability away from Γ wasn't calculated.", "The values leave out spin–orbit coupling.", "The remaining notes are on the crystal's structure and ground state.", "The gap in r²SCAN+rVV10 is typically 20 to 30% too narrow, by our tests.", "With spin–orbit coupling a gap in r²SCAN+rVV10 is usually too narrow, so it needn't be nearer the real one than the gap without."], "caution": "Some of these results are doubtful; see the notes after them.", "values": {"lines_allowed_by_symmetry": 21, "strongest_line_cm-1": 58, "strongest_line_percent_of_area": 39, "strongest_line_efficiency_1e-9_per_cm_per_sr": 180, "total_efficiency_1e-9_per_cm_per_sr": 460, "lines": [{"frequency_cm-1": 30, "symmetry": "A″", "area_percent_of_strongest": null, "kinetic_energy_and_motion": "Cd 49%, Te 49%"}, {"frequency_cm-1": 32, "symmetry": "A′", "area_percent_of_strongest": null, "kinetic_energy_and_motion": "Te 59%, Cd 36%"}, {"frequency_cm-1": 42, "symmetry": "A″", "area_percent_of_strongest": null, "kinetic_energy_and_motion": "Te 65%, Cd 24%"}, {"frequency_cm-1": 45, "symmetry": "A″", "area_percent_of_strongest": null, "kinetic_energy_and_motion": "Te 79%"}, {"frequency_cm-1": 56, "symmetry": "A′", "area_percent_of_strongest": 54, "kinetic_energy_and_motion": "Te 52%, Cd 42%"}, {"frequency_cm-1": 58, "symmetry": "A′", "area_percent_of_strongest": 100, "kinetic_energy_and_motion": "Te 64%, Cd 26%"}, {"frequency_cm-1": 107, "symmetry": "A′", "area_percent_of_strongest": 8, "kinetic_energy_and_motion": "Te 72%, Cd 26%"}, {"frequency_cm-1": 111, "symmetry": "A′", "area_percent_of_strongest": 54, "kinetic_energy_and_motion": "Te 83%"}, {"frequency_cm-1": 120, "symmetry": "A′", "area_percent_of_strongest": 2, "kinetic_energy_and_motion": "Te 89%"}, {"frequency_cm-1": 139, "symmetry": "A′", "area_percent_of_strongest": 9, "kinetic_energy_and_motion": "Cd 53%, Te 47%; stretches Cd–Te"}, {"frequency_cm-1": 140, "symmetry": "A″", "area_percent_of_strongest": 3, "kinetic_energy_and_motion": "Te 54%, Cd 46%; stretches Cd–Te"}, {"frequency_cm-1": 141, "symmetry": "A′", "area_percent_of_strongest": 4, "kinetic_energy_and_motion": "Cd 53%, Te 47%; stretches Cd–Te"}, {"frequency_cm-1": 143, "symmetry": "A″", "area_percent_of_strongest": 5, "kinetic_energy_and_motion": "Te 55%, Cd 45%; stretches Cd–Te"}, {"frequency_cm-1": 145, "symmetry": "A′", "area_percent_of_strongest": 4, "kinetic_energy_and_motion": "Te 57%, Cd 43%; stretches Cd–Te"}, {"frequency_cm-1": 147, "symmetry": "A′", "area_percent_of_strongest": 5, "kinetic_energy_and_motion": "Te 59%, Cd 41%; stretches Cd–Te"}, {"frequency_cm-1": 241, "symmetry": "A″", "area_percent_of_strongest": 2, "kinetic_energy_and_motion": "Mg 84%, Te 16%; stretches Mg–Te"}, {"frequency_cm-1": 244, "symmetry": "A′", "area_percent_of_strongest": 2, "kinetic_energy_and_motion": "Mg 85%, Te 15%; stretches Mg–Te"}, {"frequency_cm-1": 246, "symmetry": "A″", "area_percent_of_strongest": "<1", "kinetic_energy_and_motion": "Mg 84%, Te 16%; stretches Mg–Te"}, {"frequency_cm-1": 249, "symmetry": "A′", "area_percent_of_strongest": "<1", "kinetic_energy_and_motion": "Mg 88%; stretches Mg–Te"}, {"frequency_cm-1": 255, "symmetry": "A′", "area_percent_of_strongest": "<1", "kinetic_energy_and_motion": "Mg 91%; stretches Mg–Te"}, {"frequency_cm-1": 264, "symmetry": "A′", "area_percent_of_strongest": 2, "kinetic_energy_and_motion": "Mg 94%; stretches Mg–Te"}], "optical_modes_by_where_symmetry_allows_them": {"Raman and infrared": "14A′ + 7A″"}, "mean_electronic_permittivity": 6.04}, "structure": {"cell": {"a": 15.197, "b": 4.586, "c": 7.92, "beta": 100.07}, "sites": [["Mg", "2a", 0, 0, 0], ["Mg", "2a", 0.2507, 0, 0.7508], ["Cd", "2a", 0.5011, 0, 0.5003], ["Cd", "2a", 0.7504, 0, 0.2471], ["Te", "2a", 0.065, 0, 0.6922], ["Te", "2a", 0.3123, 0, 0.4398], ["Te", "2a", 0.5613, 0, 0.1826], ["Te", "2a", 0.814, 0, 0.9322]], "relaxed_in": "r²SCAN+rVV10", "starting_structure": "a calculated one from the Alexandria database"}, "ground_state": {"method": "r²SCAN+rVV10", "program": "dft", "energy_above_hull_meV_per_atom": 2, "magnetic_order": "none"}, "notes_on_the_results": {"notes": ["Its lines under 50 cm⁻¹ aren't counted among the strongest, in the shares or in the efficiencies. They lie close to the laser's own line, and their areas go nearly as the inverse square of an unsure frequency. As calculated, and in percent of the strongest line above 50 cm⁻¹, those areas are 5 at 30, 3 at 32, 185 at 42 and 9 at 45 cm⁻¹.", "A spectrum might not resolve the strongest and the line at 56.2 cm⁻¹. As one line, they would have an efficiency of 275 × 10⁻⁹ per cm and steradian, but only vibrations that symmetry makes equal count as one line here.", "In the vibration at 58 cm⁻¹, with the largest move of an atom taken as 0.1 Å, the first-order changes of length include −0.02 to +0.02 Å for Cd–Te (2.82 to 2.83 Å long).", "With a least direct gap of only 2.05 eV in r²SCAN+rVV10, the Raman strengths are rough, and in our test a gap of 1.2 eV gave ZnO the wrong strongest line. They grow fast as a gap narrows, so any error in the gap shows in them, and a laser of 2.33 eV that is near the real gap, or above it, gives other strengths, by resonance.", "Polar modes are given at their transverse frequencies, with only the Raman area that is scattered within about 15 cm⁻¹ of those. Their longitudinal and oblique waves scatter at other frequencies, up to 279 cm⁻¹, and are left out of the lines, the total and the shares."]}, "run_times": {"this_property": ["r²SCAN+rVV10 finite-difference Γ-point phonons with their ground state (8 atoms, 72 k-points): 1.8 min on 16 vCPUs (AMD EPYC).", "r²SCAN DFPT permittivity and Born charges with their ground state (8 atoms, 72 k-points, further k-points of its own for the field's response): 49 s on 16 vCPUs (AMD EPYC).", "r²SCAN DFPT Raman tensors and χ⁽²⁾ with their ground state (8 atoms, 75 k-points, 320-point k-mesh for the density and further k-points of its own for the field's response): 13 min on 16 vCPUs (AMD EPYC).", "Together these used 4.3 vCPU-hours."]}}